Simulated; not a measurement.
{"formula": "La5Ge2Si", "space_group": "I4/mcm", "property": "a calculation that gave no result", "of": {"calculation": "the spins' linear response", "settings": {"transition": "Curie", "functional": "r2SCAN"}}, "method": {"name": "the spins' linear response, for the crystal as relaxed in r²SCAN", "program": "dft"}, "notes": ["The remaining notes are on the crystal's structure and ground state.", "r²SCAN can give a metal moments that are too large, or that the real one lacks, and can choose the wrong order."], "structure": {"cell": {"a": 8.117, "c": 13.987}, "sites": [["La", "4c", 0, 0, 0], ["La", "16l", 0.1756, 0.6756, 0.1486], ["Ge", "8h", 0.3795, 0.8795, 0], ["Si", "4a", 0, 0, 0.25]], "relaxed_in": "r²SCAN", "starting_structure": "a calculated one from the Alexandria database"}, "ground_state": {"method": "r²SCAN", "program": "dft", "energy_above_hull_meV_per_atom": 43, "magnetic_order": "ferromagnetic"}, "notes_on_the_results": {"notes": ["The calculation in r²SCAN gave no ordering temperature. The response couldn't be completed, as happens where a moment dies on the finer mesh or the state is unstable, so there are no values."]}, "run_times": {"this_calculation": ["r²SCAN single point (16 atoms, 32 k-points, spin-polarised, light settings): 35 s on 4 vCPUs (AMD EPYC).", "r²SCAN single point with exchange couplings, stopped by an error (16 atoms, 6×6×6 k-mesh, spin-polarised): 98 s on 16 vCPUs (AMD EPYC).", "Together these used 28 vCPU-minutes."]}}